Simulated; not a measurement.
{"formula": "C24H26N4Ni2O16", "space_group": "P-1", "property": "Bader charges", "method": {"name": "r²SCAN+rVV10, with Bader's analysis of the density", "program": "our DFT code", "known_error": "In our tests on over 100 crystals, our DFT code's and VASP's mean charges of an element differed by 0.01 e in the median, and by about 0.3 e at most, in perchlorates, where our DFT code's match a calculation with all the electrons."}, "notes": ["Sites are numbered by element in the order of the structure's list, and are given only where an element's atoms differ by 0.05 e or more.", "A Bader charge is not an oxidation state: in a salt it's usually smaller, and in an alloy it also counts how the atoms share the space.", "Our own script averages the atoms' charges, and gives any maximum of the density on a bond between two like atoms of a non-metal or metalloid to those atoms.", "The remaining notes are on the crystal's structure and ground state.", "Without a U, the gap in r²SCAN+rVV10 of a compound with moments on an open d shell can be several times too narrow.", "r²SCAN+rVV10 can choose the wrong magnetic order, or give one to a crystal that really has none."], "values": {"mean_charges_e": {"N": -1.02, "H": 0.36, "Ni": 1.33, "C": 0.46, "O": -1.17}, "charges_of_unlike_sites_e": {"N1": -0.7, "N2": -1.33, "H1": 0.1, "H2": 0.11, "H3": 0.12, "H4": 0.12, "H5": 0.11, "H6": 0.63, "H7": 0.15, "H8": 0.64, "H9": 0.12, "H10": 0.64, "H11": 0.62, "H12": 0.62, "H13": 0.65, "C1": 0.02, "C2": 0.42, "C3": -0.01, "C4": 0.04, "C5": 0.02, "C6": -0.02, "C7": 1.81, "C8": 0.4, "C9": -0.03, "C10": 1.79, "C11": 0.51, "C12": 0.5, "O1": -1.26, "O2": -0.63, "O3": -1.21, "O4": -1.27, "O5": -1.28, "O6": -1.25, "O7": -1.25, "O8": -1.24}, "mean_basin_volumes_Å3": {"N": 11.6, "H": 3.9, "Ni": 9.6, "C": 9.5, "O": 17.0}}, "structure": {"cell": {"a": 7.53, "b": 10.08, "c": 10.686, "alpha": 105.96, "beta": 105.54, "gamma": 109.29}, "sites": [["N", "2i", 0.0751, 0.2577, 0.2061], ["N", "2i", 0.3969, 0.9107, 0.6601], ["H", "2i", 0.0223, 0.3835, 0.7067], ["H", "2i", 0.0788, 0.049, 0.7445], ["H", "2i", 0.1362, 0.8937, 0.3447], ["H", "2i", 0.1904, 0.5857, 0.9557], ["H", "2i", 0.1985, 0.5725, 0.483], ["H", "2i", 0.1649, 0.2684, 0.9363], ["H", "2i", 0.3577, 0.9884, 0.8467], ["H", "2i", 0.3733, 0.3325, 0.9138], ["H", "2i", 0.4056, 0.8329, 0.4631], ["H", "2i", 0.4121, 0.5951, 0.7122], ["H", "2i", 0.4018, 0.5225, 0.1163], ["H", "2i", 0.4528, 0.3662, 0.7283], ["H", "2i", 0.4475, 0.3072, 0.1239], ["Ni", "2i", 0.3653, 0.127, 0.2469], ["C", "2i", -0.0045, 0.4847, 0.7317], ["C", "2i", 0.0546, 0.7247, 0.8974], ["C", "2i", 0.0815, 0.9806, 0.5335], ["C", "2i", 0.0885, 0.5956, 0.8692], ["C", "2i", 0.1269, 0.4914, 0.3737], ["C", "2i", 0.1475, 1.0047, 0.6767], ["C", "2i", 0.1581, 0.8575, 0.0395], ["C", "2i", 0.1641, 0.3624, 0.3435], ["C", "2i", 0.1768, 0.9168, 0.456], ["C", "2i", 0.2963, 0.338, 0.4605], ["C", "2i", 0.304, 0.9694, 0.7356], ["C", "2i", 0.3306, 0.8833, 0.5217], ["O", "2i", 0.0987, 0.8428, 0.1359], ["O", "2i", 0.1002, 0.1328, 0.1648], ["O", "2i", 0.302, 0.9753, 0.0534], ["O", "2i", 0.318, 0.4112, 0.5833], ["O", "2i", 0.3132, 0.3334, 0.9859], ["O", "2i", 0.3785, 0.2491, 0.433], ["O", "2i", 0.4781, 0.6316, 0.1789], ["O", "2i", 0.4698, 0.6965, 0.7888]], "relaxed_in": "r²SCAN+rVV10", "starting_structure": "a measured one from the Crystallography Open Database"}, "ground_state": {"method": "r²SCAN+rVV10", "program": "our DFT code", "energy_above_hull_meV_per_atom": 219, "magnetic_order": "antiferromagnetic"}, "notes_on_the_results": {"notes": ["The remaining notes are on the crystal's structure and ground state.", "Its volume ends 7% smaller than in the measured structure from which it began. The calculation leaves out thermal and zero-point expansion."]}, "run_times": {"this_property": ["Our DFT code, r²SCAN+rVV10 single point with Bader charges (72 atoms, 72 k-points, spin-polarised): 4.5 min on 16 vCPUs (AMD EPYC)."]}}